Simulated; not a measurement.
{"material": "amorphous Al₁O₀.₃₃N₀.₇₈ on monolayer WSe₂", "family": "amorphous insulators on monolayer channels", "design": {"channel": "WSe2", "host": "Al", "guest": "Al", "share": 0.3, "nitrogen": 0.7}, "what": "one periodic stack of amorphous Al₁O₀.₃₃N₀.₇₈ and monolayer WSe₂, with two interfaces", "formula": "Al78W12H8N62O28Se24", "method": "A stack is periodic, with one perfect trigonal prismatic sheet of 12 formula units between the two faces of a film of the insulator. The film was melted and quenched alone by the learned potential PET-MAD, with every mass set to 25 u, and four hydrogens on each face, which extra anions balance (two H₂O in an oxide). Restraints kept it within 21 Å, the anions apart, and each hydrogen on an anion near its face. That potential, with D3's dispersion, laid the sheet on the film and set the stack's height. Then r²SCAN+rVV10 relaxed its atoms for up to about eight steps at Γ, and r²SCAN at one other k-point lined up the sheet and the film's middle by the potentials at their atoms. The insulator's edges are medians over 6 cells of the glass alone, which PET-MAD quenched and r²SCAN relaxed. They are from PBE0 with 1/ε∞ of exact exchange, in one snapshot of PET-MAD's zero-point and 300 K vibrations. The sheet is cut from the 2H crystal, as r²SCAN+rVV10 relaxes that. Its edges are the free sheet's in HSE06, each moved as spin–orbit coupling moves r²SCAN's. The code is our DFT code, but for the crystal, the spin–orbit shifts and the glass's ε∞, which are VASP's.", "check_against_measurements": {"summary": "This method failed its check, against 20 barriers for holes by photoemission on MoS₂ and WS₂ of one or more layers. A change of insulator was 1.31 eV off (root mean square), where 0.5 was allowed and predicting no change gives 1.28. The values were 1.0 eV off, and the worst, one each of TiO₂ and ZnO, 2.5 eV. Three changes of channel on silica were 0.95 eV off, against 0.57. Six conduction edges by internal photoemission were from 0.4 eV too low to 1.4 eV too high. These figures are from before hydrogen was tethered to the anions in the melt. The channel's gap, which the barrier for electrons subtracts, is unchecked, as are the density, the permittivity and the bonds.", "properties": {}}, "caveats": ["The barriers rest on the dipoles of the film's faces, which the potential and the assumed amount of hydrogen set, and the standard errors leave that out. The potential feels no long-range field, and nothing keeps a film unpolarised. So a stack's barriers are for the film's middle, between faces whose own can differ by 2 eV. An insulator that is grown on a sheet may meet it quite differently, and its screening of the sheet's gap isn't included.", "A stack has a gap if r²SCAN gives it over 0.3 eV at its one k-point. The others are averaged in, and the mean is unsound if they are the majority.", "By our own rule, a cell is partly crystallised if its cations' strongest Bragg peak is over half a perfect crystal's. Glassy ones have 0.15 to 0.4 of it, and some lie between.", "The hybrid's gaps of these glasses can miss those of real films by about 2 eV either way. Silica's is 9.9 eV against a measured 8.9 (Afanas'ev and Stesmans, 2000).", "The quick quench leaves defects in some films, such as molecules of water, or silicon with under four anions."], "this_stack": {"electron_barrier_ev": 0.836, "hole_barrier_ev": 1.763, "r2scan_gap_at_one_k_point_ev": 1.692}, "mean_of_all_stacks": {"electron_barrier_ev": 0.983, "hole_barrier_ev": 1.617, "percent_with_a_gap": 100.0}, "partly_crystallised": false, "strongest_bragg_peak_of_the_cations": 0.244, "closest_pair_across_without_hydrogen": {"atoms": "Se–O", "angstrom": 3.05}, "hydrogens_on_no_anion": 0, "oxygens_with_two_or_more_hydrogens": 0, "quench_ps": 14.4, "structure_from_learned_potential": {"lattice_angstrom": [[11.424, 0.0, 0.0], [-5.712, 9.894, 0.0], [0.0, 0.0, 25.11]], "sites_fractional": [["W", 0.1513, 0.6455, 0.0623], ["Se", 0.8211, 0.3156, 0.995], ["Se", 0.82, 0.313, 0.1267], ["W", 0.3176, 0.9796, 0.062], ["Se", 0.9866, 0.6475, 0.9954], ["Se", 0.9847, 0.6452, 0.1285], ["W", 0.1516, 0.1457, 0.0619], ["Se", 0.8205, 0.811, 0.9951], ["Se", 0.8176, 0.8125, 0.1279], ["W", 0.3188, 0.4789, 0.0616], ["Se", 0.986, 0.146, 0.9948], ["Se", 0.984, 0.1456, 0.1277], ["W", 0.4814, 0.8086, 0.0614], ["Se", 0.1535, 0.4807, 0.9953], ["Se", 0.1523, 0.4787, 0.1283], ["W", 0.4846, 0.3118, 0.0608], ["Se", 0.1514, 0.9793, 0.9956], ["Se", 0.1516, 0.9798, 0.1288], ["W", 0.6523, 0.6457, 0.061], ["Se", 0.3173, 0.3114, 0.9951], ["Se", 0.3192, 0.3127, 0.128], ["W", 0.8202, 0.9783, 0.0607], ["Se", 0.4849, 0.644, 0.9951], ["Se", 0.4857, 0.6455, 0.1279], ["W", 0.6519, 0.1484, 0.0602], ["Se", 0.3157, 0.812, 0.9962], ["Se", 0.318, 0.8127, 0.1287], ["W", 0.82, 0.4806, 0.0611], ["Se", 0.4836, 0.1447, 0.9944], ["Se", 0.4864, 0.1467, 0.1271], ["W", 0.9857, 0.8125, 0.0623], ["Se", 0.6519, 0.4786, 0.9945], ["Se", 0.6527, 0.4786, 0.1265], ["W", 0.9869, 0.3134, 0.0613], ["Se", 0.6495, 0.9755, 0.9965], ["Se", 0.65, 0.9797, 0.1241], ["Al", 0.0218, 0.017, 0.5504], ["Al", 0.7587, 0.8079, 0.3831], ["N", 0.7445, 0.4319, 0.3183], ["O", 0.0762, 0.0793, 0.4855], ["N", 0.5699, 0.874, 0.711], ["N", 0.9708, 0.305, 0.5464], ["Al", 0.985, 0.1516, 0.7229], ["Al", 0.1581, 0.935, 0.7211], ["N", 0.1718, 0.1999, 0.3916], ["N", 0.715, 0.1911, 0.5124], ["N", 0.9987, 0.5973, 0.8494], ["O", 0.5104, 0.2168, 0.6236], ["O", 0.4449, 0.3541, 0.3504], ["O", 0.8305, 0.0499, 0.6901], ["N", 0.0496, 0.3321, 0.86], ["Al", 0.0182, 0.4849, 0.4107], ["Al", 0.7612, 0.4387, 0.3938], ["Al", 0.1223, 0.433, 0.2901], ["N", 0.0366, 0.3143, 0.6847], ["O", 0.7277, 0.8514, 0.8823], ["N", 0.4682, 0.8038, 0.8797], ["Al", 0.053, 0.7689, 0.8251], ["Al", 0.2363, 0.9056, 0.5888], ["Al", 0.0895, 0.5067, 0.833], ["Al", 0.6539, 0.1972, 0.6444], ["N", 0.7656, 0.3185, 0.812], ["O", 0.3646, 0.5338, 0.3802], ["Al", 0.0127, 0.8855, 0.308], ["Al", 0.568, 0.865, 0.4557], ["Al", 0.24, 0.7163, 0.4323], ["N", 0.8334, 0.472, 0.7169], ["Al", 0.1602, 0.6782, 0.7322], ["Al", 0.3915, 0.359, 0.281], ["Al", 0.2422, 0.1885, 0.7562], ["O", 0.4897, 0.6918, 0.2921], ["O", 0.1968, 0.3167, 0.7699], ["Al", 0.1374, 0.4331, 0.518], ["Al", 0.73, 0.588, 0.298], ["Al", 0.1725, 0.7313, 0.3254], ["O", 0.8499, 0.005, 0.5407], ["Al", 0.4516, 0.4254, 0.6987], ["Al", 0.8394, 0.3511, 0.2853], ["O", 0.3125, 0.0553, 0.7579], ["N", 0.1685, 0.8242, 0.463], ["Al", 0.7855, 0.7478, 0.8619], ["N", 0.57, 0.4741, 0.2561], ["N", 0.9385, 0.5733, 0.5527], ["O", 0.4668, 0.6175, 0.5458], ["Al", 0.5287, 0.344, 0.4803], ["N", 0.871, 0.7397, 0.2751], ["Al", 0.4084, 0.5517, 0.6152], ["Al", 0.2099, 0.3104, 0.8433], ["Al", 0.6978, 0.8263, 0.5389], ["Al", 0.2266, 0.2227, 0.464], ["N", 0.7334, 0.1197, 0.8858], ["N", 0.0048, 0.0429, 0.2972], ["Al", 0.2079, 0.3826, 0.3989], ["N", 0.7177, 0.9822, 0.2414], ["N", 0.5771, 0.0146, 0.4242], ["N", 0.0604, 0.7641, 0.7465], ["N", 0.3353, 0.781, 0.3707], ["Al", 0.6212, 0.1666, 0.8434], ["O", 0.9005, 0.1258, 0.433], ["N", 0.5459, 0.4078, 0.7587], ["Al", 0.3582, 0.6543, 0.3339], ["Al", 0.6421, 0.9348, 0.8647], ["N", 0.9492, 0.8462, 0.834], ["Al", 0.9767, 0.4354, 0.7091], ["O", 0.668, 0.6336, 0.3566], ["O", 0.7752, 0.7157, 0.5334], ["N", 0.1883, 0.1363, 0.8303], ["Al", 0.9991, 0.749, 0.4158], ["Al", 0.8708, 0.2122, 0.8342], ["N", 0.0436, 0.1238, 0.6101], ["Al", 0.9164, 0.7226, 0.5657], ["N", 0.2323, 0.3544, 0.2839], ["Al", 0.7258, 0.9931, 0.7499], ["O", 0.8669, 0.6739, 0.6384], ["O", 0.3902, 0.707, 0.4681], ["Al", 0.4051, 0.1451, 0.681], ["N", 0.0695, 0.3846, 0.3655], ["Al", 0.8899, 0.6538, 0.7169], ["Al", 0.9137, 0.5378, 0.6277], ["Al", 0.5761, 0.8698, 0.6395], ["O", 0.6885, 0.2559, 0.2399], ["Al", 0.2158, 0.6222, 0.617], ["N", 0.9491, 0.8737, 0.3892], ["N", 0.321, 0.2483, 0.6874], ["N", 0.0767, 0.0474, 0.7254], ["N", 0.2427, 0.3899, 0.4741], ["Al", 0.405, 0.7461, 0.5438], ["N", 0.6538, 0.0509, 0.6165], ["O", 0.391, 0.0094, 0.544], ["Al", 0.3468, 0.0179, 0.2933], ["N", 0.7714, 0.3652, 0.6165], ["N", 0.1215, 0.5556, 0.4725], ["Al", 0.4849, 0.954, 0.7471], ["O", 0.7501, 0.6835, 0.7225], ["Al", 0.4098, 0.5508, 0.4806], ["Al", 0.3127, 0.0739, 0.8342], ["Al", 0.5069, 0.3817, 0.8403], ["Al", 0.1979, 0.4335, 0.7243], ["Al", 0.8951, 0.2374, 0.3802], ["Al", 0.8276, 0.0202, 0.6201], ["N", 0.5362, 0.6735, 0.7943], ["N", 0.048, 0.6414, 0.3787], ["Al", 0.4647, 0.9618, 0.3681], ["Al", 0.823, 0.4921, 0.8386], ["O", 0.3866, 0.0673, 0.3629], ["N", 0.3337, 0.7844, 0.7604], ["N", 0.2385, 0.885, 0.8519], ["N", 0.8945, 0.0915, 0.7899], ["Al", 0.4274, 0.2173, 0.3937], ["Al", 0.5991, 0.3281, 0.2697], ["N", 0.0711, 0.8883, 0.5621], ["N", 0.6096, 0.0188, 0.8004], ["N", 0.557, 0.5083, 0.6358], ["Al", 0.7055, 0.6411, 0.4698], ["N", 0.4076, 0.196, 0.2641], ["O", 0.7218, 0.9044, 0.3381], ["Al", 0.8475, 0.0387, 0.295], ["N", 0.5719, 0.8881, 0.5294], ["O", 0.2146, 0.6108, 0.2946], ["Al", 0.4239, 0.6122, 0.8529], ["Al", 0.3258, 0.7833, 0.8368], ["N", 0.813, 0.182, 0.3152], ["N", 0.5985, 0.3049, 0.4218], ["N", 0.7026, 0.5597, 0.8431], ["N", 0.3585, 0.1797, 0.4674], ["Al", 0.5106, 0.5134, 0.3831], ["Al", 0.1012, 0.6762, 0.5167], ["Al", 0.6702, 0.1973, 0.4422], ["N", 0.173, 0.8801, 0.2966], ["N", 0.3704, 0.5388, 0.6963], ["Al", 0.6644, 0.1029, 0.2666], ["Al", 0.8312, 0.3638, 0.5462], ["O", 0.6292, 0.3992, 0.5353], ["N", 0.844, 0.3423, 0.4184], ["N", 0.2197, 0.47, 0.5899], ["Al", 0.5773, 0.0449, 0.5485], ["Al", 0.7081, 0.681, 0.651], ["Al", 0.1388, 0.1963, 0.3193], ["Al", 0.2946, 0.9986, 0.4859], ["Al", 0.5856, 0.861, 0.2883], ["N", 0.5014, 0.9769, 0.2943], ["Al", 0.8607, 0.1547, 0.5039], ["N", 0.4847, 0.2068, 0.8512], ["Al", 0.1632, 0.1075, 0.6552], ["O", 0.4136, 0.724, 0.621], ["O", 0.5703, 0.1667, 0.7127], ["Al", 0.4515, 0.7029, 0.739], ["N", 0.2465, 0.9887, 0.6546], ["Al", 0.0666, 0.3034, 0.6105], ["N", 0.0814, 0.5936, 0.6635], ["Al", 0.6336, 0.593, 0.7773], ["Al", 0.0071, 0.0472, 0.4172], ["N", 0.7099, 0.8272, 0.6174], ["O", 0.8233, 0.6043, 0.435], ["Al", 0.0066, 0.0139, 0.8087], ["Al", 0.6096, 0.3895, 0.6031], ["N", 0.5299, 0.5008, 0.4555], ["Al", 0.6738, 0.3425, 0.7502], ["N", 0.3833, 0.4335, 0.8632], ["O", 0.2594, 0.606, 0.8512], ["O", 0.9883, 0.4154, 0.2525], ["N", 0.2418, 0.7469, 0.5656], ["N", 0.1081, 0.5087, 0.7605], ["N", 0.6827, 0.7912, 0.4509], ["H", 0.909, 0.7297, 0.2398], ["H", 0.5735, 0.5133, 0.2194], ["H", 0.7312, 0.9555, 0.2048], ["H", 0.3931, 0.1826, 0.2237], ["H", 0.7657, 0.1498, 0.9235], ["H", 0.4381, 0.7948, 0.9184], ["H", 0.2229, 0.8792, 0.8923], ["H", 0.0435, 0.3382, 0.9005]]}, "structure_after_r2scan": {"lattice_angstrom": [[11.424, 0.0, 0.0], [-5.712, 9.894, 0.0], [0.0, 0.0, 25.11]], "sites_fractional": [["W", 0.126, 0.6055, 0.0629], ["Se", 0.7976, 0.2787, 0.9969], ["Se", 0.7967, 0.2726, 0.1279], ["W", 0.2946, 0.9397, 0.0621], ["Se", 0.9612, 0.6068, 0.9958], ["Se", 0.9613, 0.6065, 0.1304], ["W", 0.1276, 0.1063, 0.0618], ["Se", 0.7962, 0.7714, 0.9952], ["Se", 0.7932, 0.7726, 0.1284], ["W", 0.2956, 0.4393, 0.0613], ["Se", 0.9619, 0.106, 0.9944], ["Se", 0.9608, 0.1052, 0.1284], ["W", 0.4577, 0.7694, 0.0606], ["Se", 0.1287, 0.4408, 0.9958], ["Se", 0.1291, 0.4387, 0.1287], ["W", 0.4599, 0.2711, 0.0611], ["Se", 0.1273, 0.939, 0.9956], ["Se", 0.1284, 0.9404, 0.1289], ["W", 0.6272, 0.6061, 0.0612], ["Se", 0.2937, 0.2718, 0.9944], ["Se", 0.2946, 0.2728, 0.1282], ["W", 0.7954, 0.9391, 0.0609], ["Se", 0.461, 0.6048, 0.9941], ["Se", 0.4607, 0.606, 0.1281], ["W", 0.6277, 0.1079, 0.0611], ["Se", 0.2896, 0.7711, 0.9957], ["Se", 0.2943, 0.7723, 0.1287], ["W", 0.7963, 0.4421, 0.0628], ["Se", 0.4603, 0.105, 0.9944], ["Se", 0.4618, 0.106, 0.1282], ["W", 0.9613, 0.772, 0.0627], ["Se", 0.6283, 0.4389, 0.9951], ["Se", 0.6265, 0.4383, 0.1274], ["W", 0.9629, 0.2725, 0.0619], ["Se", 0.6273, 0.939, 0.9956], ["Se", 0.6235, 0.9369, 0.1249], ["Al", 0.0266, 0.0241, 0.55], ["Al", 0.7635, 0.8195, 0.3827], ["N", 0.7501, 0.444, 0.3181], ["O", 0.0815, 0.0883, 0.4853], ["N", 0.5753, 0.8785, 0.7109], ["N", 0.9778, 0.3127, 0.5462], ["Al", 0.989, 0.1573, 0.7227], ["Al", 0.1623, 0.9405, 0.7211], ["N", 0.176, 0.2103, 0.3914], ["N", 0.7219, 0.2008, 0.5126], ["N", 0.0028, 0.6023, 0.8499], ["O", 0.5152, 0.2257, 0.6251], ["O", 0.4498, 0.3638, 0.3505], ["O", 0.8348, 0.0556, 0.6901], ["N", 0.0524, 0.3361, 0.8597], ["Al", 0.0241, 0.4953, 0.4105], ["Al", 0.7672, 0.4502, 0.3937], ["Al", 0.1275, 0.4432, 0.2896], ["N", 0.0405, 0.3207, 0.6847], ["O", 0.7357, 0.8589, 0.8834], ["N", 0.4731, 0.8066, 0.8796], ["Al", 0.0579, 0.7742, 0.8254], ["Al", 0.2406, 0.9136, 0.5882], ["Al", 0.0937, 0.5116, 0.8332], ["Al", 0.658, 0.2045, 0.6445], ["N", 0.77, 0.3235, 0.8119], ["O", 0.3707, 0.545, 0.3793], ["Al", 0.0182, 0.897, 0.3083], ["Al", 0.571, 0.8741, 0.4558], ["Al", 0.2434, 0.7258, 0.431], ["N", 0.8378, 0.4784, 0.7162], ["Al", 0.1648, 0.6839, 0.7323], ["Al", 0.3967, 0.3697, 0.2811], ["Al", 0.2449, 0.1932, 0.7563], ["O", 0.4938, 0.7031, 0.2894], ["O", 0.1993, 0.3214, 0.7698], ["Al", 0.1436, 0.4421, 0.5177], ["Al", 0.7352, 0.5996, 0.2983], ["Al", 0.1798, 0.7429, 0.3249], ["O", 0.8553, 0.0134, 0.5408], ["Al", 0.4554, 0.4315, 0.6989], ["Al", 0.8445, 0.3621, 0.2856], ["O", 0.3154, 0.0623, 0.7582], ["N", 0.1751, 0.8349, 0.4631], ["Al", 0.7904, 0.7536, 0.8624], ["N", 0.5755, 0.4871, 0.2565], ["N", 0.9439, 0.5806, 0.5531], ["O", 0.4702, 0.6255, 0.5457], ["Al", 0.5338, 0.3548, 0.4797], ["N", 0.8775, 0.7505, 0.2752], ["Al", 0.4133, 0.5601, 0.6152], ["Al", 0.2128, 0.315, 0.8432], ["Al", 0.7034, 0.8349, 0.5383], ["Al", 0.232, 0.2315, 0.4635], ["N", 0.7355, 0.1221, 0.8859], ["N", 0.0082, 0.0539, 0.2975], ["Al", 0.214, 0.3935, 0.3986], ["N", 0.7229, 0.9958, 0.2406], ["N", 0.5778, 0.0247, 0.4256], ["N", 0.0651, 0.7696, 0.7467], ["N", 0.3428, 0.7915, 0.37], ["Al", 0.6248, 0.1709, 0.8435], ["O", 0.9061, 0.1364, 0.4328], ["N", 0.5509, 0.4135, 0.7589], ["Al", 0.3646, 0.6646, 0.3326], ["Al", 0.6467, 0.9383, 0.8647], ["N", 0.9531, 0.8504, 0.8333], ["Al", 0.9807, 0.4415, 0.7092], ["O", 0.6725, 0.646, 0.3565], ["O", 0.7808, 0.7244, 0.5327], ["N", 0.1918, 0.141, 0.8301], ["Al", 0.0067, 0.7608, 0.4158], ["Al", 0.874, 0.216, 0.8344], ["N", 0.0492, 0.1316, 0.61], ["Al", 0.9202, 0.7293, 0.5661], ["N", 0.2371, 0.3641, 0.2832], ["Al", 0.7305, 0.9963, 0.7499], ["O", 0.8699, 0.6797, 0.6385], ["O", 0.3957, 0.7167, 0.4678], ["Al", 0.4091, 0.1514, 0.6819], ["N", 0.0752, 0.3949, 0.365], ["Al", 0.8937, 0.6604, 0.7171], ["Al", 0.9172, 0.5439, 0.6282], ["Al", 0.5813, 0.8768, 0.6393], ["O", 0.6942, 0.2685, 0.2403], ["Al", 0.2201, 0.63, 0.617], ["N", 0.9543, 0.8841, 0.3891], ["N", 0.3245, 0.2545, 0.6878], ["N", 0.0804, 0.0527, 0.725], ["N", 0.2492, 0.3996, 0.4737], ["Al", 0.4099, 0.7547, 0.5437], ["N", 0.659, 0.0585, 0.6166], ["O", 0.3971, 0.0187, 0.5436], ["Al", 0.3526, 0.0294, 0.293], ["N", 0.7751, 0.3719, 0.6158], ["N", 0.1271, 0.5647, 0.4723], ["Al", 0.4909, 0.9586, 0.7469], ["O", 0.7537, 0.6897, 0.7227], ["Al", 0.4159, 0.5615, 0.4802], ["Al", 0.3168, 0.0793, 0.8344], ["Al", 0.511, 0.3866, 0.8407], ["Al", 0.2016, 0.4395, 0.7248], ["Al", 0.901, 0.2485, 0.3801], ["Al", 0.8327, 0.0279, 0.6199], ["N", 0.5419, 0.68, 0.7946], ["N", 0.0583, 0.6541, 0.3793], ["Al", 0.4706, 0.9724, 0.3678], ["Al", 0.8272, 0.497, 0.8389], ["O", 0.3926, 0.0778, 0.3626], ["N", 0.3388, 0.7902, 0.7602], ["N", 0.2441, 0.8902, 0.8517], ["N", 0.8982, 0.0958, 0.7897], ["Al", 0.4351, 0.2281, 0.3933], ["Al", 0.6049, 0.3409, 0.2692], ["N", 0.074, 0.895, 0.5633], ["N", 0.615, 0.024, 0.8002], ["N", 0.5603, 0.5155, 0.636], ["Al", 0.7116, 0.6514, 0.4689], ["N", 0.4134, 0.208, 0.2643], ["O", 0.7247, 0.9141, 0.3374], ["Al", 0.851, 0.0502, 0.295], ["N", 0.5774, 0.8969, 0.5296], ["O", 0.2196, 0.6211, 0.2941], ["Al", 0.4278, 0.6164, 0.8531], ["Al", 0.3312, 0.7884, 0.8366], ["N", 0.8167, 0.1932, 0.3155], ["N", 0.6054, 0.3162, 0.4217], ["N", 0.7071, 0.5651, 0.8435], ["N", 0.3651, 0.1899, 0.4665], ["Al", 0.5158, 0.5236, 0.3826], ["Al", 0.1069, 0.6846, 0.5167], ["Al", 0.6767, 0.2085, 0.4426], ["N", 0.1785, 0.8916, 0.297], ["N", 0.3744, 0.5451, 0.6966], ["Al", 0.6691, 0.115, 0.2664], ["Al", 0.84, 0.3719, 0.5466], ["O", 0.6286, 0.4077, 0.5357], ["N", 0.8497, 0.3534, 0.418], ["N", 0.2252, 0.4782, 0.5901], ["Al", 0.5833, 0.0541, 0.5484], ["Al", 0.7117, 0.6881, 0.6512], ["Al", 0.1436, 0.2069, 0.319], ["Al", 0.3068, 0.0096, 0.4839], ["Al", 0.5899, 0.8721, 0.2868], ["N", 0.5061, 0.988, 0.2938], ["Al", 0.8663, 0.1623, 0.5038], ["N", 0.489, 0.2121, 0.8514], ["Al", 0.1675, 0.1133, 0.6552], ["O", 0.4185, 0.7321, 0.6213], ["O", 0.5745, 0.1716, 0.7131], ["Al", 0.456, 0.7081, 0.7392], ["N", 0.2522, 0.9953, 0.6548], ["Al", 0.0728, 0.3113, 0.6105], ["N", 0.0853, 0.6001, 0.6635], ["Al", 0.6385, 0.5987, 0.7777], ["Al", 0.0125, 0.0577, 0.4169], ["N", 0.7155, 0.835, 0.617], ["O", 0.8299, 0.6151, 0.4343], ["Al", 0.0101, 0.0185, 0.8084], ["Al", 0.6144, 0.397, 0.6033], ["N", 0.536, 0.5116, 0.4547], ["Al", 0.6788, 0.3488, 0.7503], ["N", 0.3865, 0.4377, 0.8633], ["O", 0.2636, 0.6108, 0.8506], ["O", 0.9924, 0.4235, 0.2522], ["N", 0.2472, 0.7552, 0.5656], ["N", 0.1116, 0.5146, 0.7607], ["N", 0.6879, 0.802, 0.451], ["H", 0.9189, 0.7357, 0.2416], ["H", 0.5776, 0.5322, 0.2214], ["H", 0.7409, 0.9714, 0.2044], ["H", 0.3974, 0.1944, 0.2239], ["H", 0.767, 0.1493, 0.9238], ["H", 0.4428, 0.799, 0.9181], ["H", 0.2286, 0.884, 0.8921], ["H", 0.0474, 0.3438, 0.9002]]}, "definitions": "The barrier for holes is the channel's valence edge less the insulator's, and that for electrons is the insulator's conduction edge less the channel's. By our own rule, the glass's valence edge passes over one filled level for every 20 anions, which in oxides usually puts it 0.2 to 0.7 eV under the highest, and with nitrogen can put it further. Its conduction edge passes over up to as many empty levels that are spread over fewer than ten atoms.", "run_times": ["r²SCAN and HSE06 on the channel in our DFT code, 2 runs (3 to 12 atoms): 24 to 45 s each on 16 vCPUs (AMD EPYC, Intel Xeon).", "melt, quench and vibrations of the glass with PET-MAD, 6 runs (135 atoms): 2,981 to 3,969 s each on 4 vCPUs (AMD EPYC).", "r²SCAN relaxation of the glass in our DFT code, 6 runs (135 atoms): 101 to 313 s each on 16 vCPUs (AMD EPYC, Intel Xeon).", "levels of the glass in our DFT code, once with HSE06 and twice with dielectric-dependent PBE0, 6 runs (135 atoms): 125 to 267 s each on 16 vCPUs (AMD EPYC).", "melt and quench of the film with PET-MAD, 16 runs (176 atoms): 951 to 3,625 s each on 4 vCPUs (AMD EPYC, Intel Xeon).", "relaxation of the sheet on the film with PET-MAD and D3, 16 runs (212 atoms): 195 to 1,194 s each on 4 vCPUs (AMD EPYC, Intel Xeon).", "r²SCAN+rVV10 relaxation of the stack in our DFT code, 16 runs (212 atoms): 58 to 149 s each on 16 vCPUs (AMD EPYC, Intel Xeon)."]}